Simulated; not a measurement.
{"formula": "UO2Cl", "space_group": "Cmcm", "property": "refractive index and optical absorption", "method": {"name": "r²SCAN+rVV10 by independent particles, moved to HSE06's gap, without excitons, local fields, phonons or spin–orbit coupling", "program": "dft", "known_error": "We have no test on magnets, and in our tests on 54 other crystals with direct gaps over 1.2 eV, it missed the refractive index measured below the gap by 3% on average."}, "notes": ["Spin–orbit coupling, which is left out, splits a partly filled f shell, and may change the gap and this spectrum markedly.", "The onsets share the error of HSE06's gap. We have no test on such magnets, and in our tests on four magnetic dioxides of actinides HSE06 missed the measured gap by 0.3 eV on average.", "The remaining notes are on the crystal's structure and ground state.", "A partly filled 5f shell has several states in r²SCAN, and a calculation can end in one that is up to 0.1 eV per atom above the lowest, with another gap and another ranking of the magnetic orders.", "The ground state's moments on uranium are the spins alone, without the orbital moments that spin–orbit coupling brings. The real moments on uranium, and their order, may be quite different, or they may vanish.", "r²SCAN puts the filled 5f levels of uranium too high and the empty ones too low, so the real gap may be much wider than r²SCAN's, as it was by 1.5 to 2 eV in our tests of three dioxides.", "With spin–orbit coupling a gap in r²SCAN+rVV10 is usually too narrow, so it needn't be nearer the real one than the gap without.", "r²SCAN+rVV10 can choose the wrong magnetic order, or give one to a crystal that really has none."], "caution": "Some of these results are doubtful; see the notes after them.", "values": {"refractive_index_at_long_wavelengths": 2.03, "electronic_permittivity": 4.14, "refractive_index_at_589_nm": 2.09, "refractive_index_at_589_nm_by_polarisation": {"along a": 2.07, "along b": 2.02, "along c": 2.18}, "birefringence_at_long_wavelengths": 0.154, "birefringence_at_589_nm": 0.177, "abbe_number": 24, "onset_of_direct_absorption_at_1_per_μm_eV": 3.52, "onset_above_band_gap_eV": 0.25, "onset_of_direct_absorption_at_10_per_μm_eV": 4.09, "direct_absorption_at_589_nm_per_μm": 0, "efficiency_of_an_ideal_solar_cell_0.5_μm_thick_by_direct_absorption_percent": 1.4}, "structure": {"cell": {"a": 4.114, "b": 18.777, "c": 3.956}, "sites": [["U", "4c", 0, 0.0851, 0.25], ["O", "4c", 0, 0.5853, 0.25], ["O", "4c", 0, 0.9619, 0.25], ["Cl", "4c", 0, 0.8091, 0.25]], "relaxed_in": "r²SCAN+rVV10", "starting_structure": "a guess, made by putting other elements into another crystal's structure, and relaxing or resizing it with learned potentials"}, "ground_state": {"method": "r²SCAN+rVV10", "program": "dft", "energy_above_hull_meV_per_atom": 0, "magnetic_order": "antiferromagnetic"}, "notes_on_the_results": {"notes": ["Every transition is moved up by 2.26 eV, which makes the least direct gap 3.28 eV, as in HSE06. That is also its band gap.", "The transition across r²SCAN+rVV10's least direct gap is forbidden or nearly so: its Kane energy 2|p|²/m is under 0.01 eV. No transition at that point up to 3.0 eV higher has a mean Kane energy of 1 eV.", "Some polarisation reaches 1 per μm at 3.32 eV, and at 3.64 eV all of them do, a spread of 0.32 eV. By axis, it is first reached at 3.32 eV along a, 3.53 eV along b and 3.51 eV along c. In between, the strongest absorption falls back to 0.31 per μm, at 3.45 eV.", "Up to 10 eV, the mean ε₂, smoothed by 0.1 eV, has 5 peaks, of which the lowest in energy and the most prominent are 0.56 at 3.6 eV, 0.72 at 4.1 eV, 4.4 at 6.5 eV and 3.8 at 8.2 eV.", "The shift exceeds the gap that it corrects, so the strength of the absorption near the edge is uncertain. Where that absorption is strong, the index is uncertain too, even at long wavelengths. In a magnet one shift for all transitions is crude, and those within an ion's own shell, which colour many such crystals, are missing. Its magnetic order, with its orbitals, has less symmetry than the given structure, and so adds to any difference between polarisations. Domains, or warmth, would average that part out. Local fields would lower the index and the absorption most for light polarised perpendicular to its layers. In our tests on four layered semiconductors, that index less the one within the layers was 0.2 to 0.6 too high, so a large birefringence may be half the real one, and a small one many times too small or of the wrong sign. With uranium, spin–orbit coupling could lower the edge by anything from almost nothing to about 1.2 eV, and no value from this spectrum is corrected for that. If p, d or f levels of uranium form a band edge, spin–orbit coupling mixes them, which can brighten a weak or forbidden transition, though not one that parity forbids, and can shrink the spread between polarisations. r²SCAN+rVV10 misplaces the f levels of uranium, so the transitions from or to them are unreliable.", "The order of its spins splits polarisations that the given structure makes alike, so the spread of the onsets is unsure, and the birefringence may owe something to that order.", "The remaining notes are on the crystal's structure and ground state.", "The pattern of the opposed spins is in doubt, since the order that was lowest in rougher runs seems to lack a change of structure by which the ground state gained.", "In its magnetic order, a distortion strains the crystal by up to 0.4% and shifts atoms by up to 0.06 Å, which is averaged out in the structure that is given."]}, "run_times": {"this_property": ["HSE06 single point with band energies, 2 runs (16 atoms, 24 k-points, bands at 5 k-points, spin-polarised): 5.5 to 17 min each on 16 vCPUs.", "PBEsol+U single point, 2 runs (16 atoms, 12 k-points, spin-polarised): 14 to 24 s each on 4 vCPUs (AMD EPYC).", "PBEsol+U search for the lowest filling of the orbitals (16 atoms, 12 k-points, spin-polarised, light settings): 93 s on 4 vCPUs (Intel Xeon).", "r²SCAN+rVV10 single point with independent-particle optics, 2 runs (16 atoms, 120 k-points, spin-polarised): 39 s (1 k-point for the optics, 71 empty bands) and 15 min (108 empty bands, k·p interpolation between the k-points) on 16 vCPUs.", "Together these used 10 vCPU-hours."]}}